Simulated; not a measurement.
{"formula": "RbBr2F11", "space_group": "I4/mcm", "property": "relaxed structure and formation energy", "method": {"name": "r²SCAN", "program": "dft", "known_error": "On oxides and halides in our tests, it missed measured formation enthalpies by 0.07 eV per atom and volumes by 1% on average. Its competing phases and elements may have used any of our builds. Put on one zero, their energies agreed within 0.13 meV per atom in nine of ten, but about one magnetic run in fifty ended in another state."}, "notes": ["A learned potential took the relaxation's first steps, and DFT finished it. No distortion of lower symmetry was looked for, except any that an order of spins or orbitals brings, so the crystal may be unstable against one.", "The hull is built from a list of measured and predicted phases of these elements, in the same method. Most of those were relaxed by a learned potential and then loosely by DFT, which in a few left the potential's cell as it was.", "A label such as F1 counts that element's sites, in the structure's order.", "The formation energy is relative to bcc Rb, solid Br₂ and F₂ molecules.", "The gap of a halide in r²SCAN is typically 25 to 35% too narrow, by our tests."], "structure": {"cell": {"a": 9.663, "c": 11.548}, "sites": [["Rb", "4a", 0, 0, 0.25], ["Br", "8h", 0.1598, 0.6598, 0], ["F", "4d", 0, 0.5, 0], ["F", "8h", 0.2876, 0.7876, 0], ["F", "32m", 0.0735, 0.2363, 0.3875]], "relaxed_in": "r²SCAN", "before_relaxation": {"source": "a calculated one from the Alexandria database", "space_group": "Ibam", "cell": {"a": 9.82, "b": 9.944, "c": 11.265}, "sites": [["Rb", "4a", 0, 0, 0.25], ["Br", "8j", 0.1521, 0.3426, 0], ["F", "4d", 0.5, 0, 0], ["F", "8j", 0.2225, 0.7121, 0], ["F", "16k", 0.061, 0.2448, 0.1173], ["F", "16k", 0.2445, 0.0719, 0.3828]]}}, "values": {"formation_energy_eV_per_atom": -1.312, "energy_above_hull_meV_per_atom": 14, "cohesive_energy_eV_per_atom": 2.25, "band_gap_eV": 3.54, "gap_is_direct": true, "least_direct_gap_eV": 3.54, "density_g_per_cm3": 2.8, "volume_Å3_per_atom": 19.25, "magnetic_order": "none", "dimensions_of_bonding": 3, "is_polar": false, "nearest_neighbours_Å": {"Br–F": 1.75, "Rb–F": 2.87}, "neighbours": {"Rb": "8 F at 2.87 Å [RbF₈ square antiprism]", "Br": "6 F (1 at 1.75, 4 at 1.84 and 1 at 2.18 Å)", "F1": "2 Br at 2.18 Å (180° apart)", "F2": "1 Br at 1.75 Å", "F3": "1 Br at 1.84 Å and 1 Rb at 2.87 Å"}, "lowest_mixture_of_other_formulas": [{"formula": "RbBrF6", "space_group": "R-3", "share_of_atoms": 0.571, "formation_energy_eV_per_atom": -1.576, "structure_is_by_analogy": true}, {"formula": "BrF5", "space_group": "P-1", "share_of_atoms": 0.429, "formation_energy_eV_per_atom": -0.994, "structure_is_by_analogy": true}], "energy_above_that_mixture_meV_per_atom": 14}, "notes_on_the_results": {"notes": ["The crystal's relaxation began in space group Ibam with 28 atoms in the primitive cell, and ended within 0.03 Å of the higher symmetry of space group I4/mcm.", "Through its 6 F, Br shares a corner with 1 Br (Br–F–Br 180°). That count leaves out Rb.", "Another structure of this formula, one from Alexandria in space group Ibam, is level with the crystal, and has nearly the same volume.", "No moments survive from a start with parallel spins.", "The band gap is direct, at the zone-boundary point k = (0, 0, 1). Here k is in the reciprocal axes of the conventional cell."]}, "run_times": {"relaxation_and_ground_state": ["The learned potential PET-MAD, first guess at the structure, which DFT may not use (28 atoms): 22 s on 4 vCPUs (Intel Xeon).", "r²SCAN single point (28 atoms, 3×3×3 k-mesh, spin-polarised): 14 s on 16 vCPUs (Intel Xeon).", "r²SCAN relaxation, 3 runs (28 atoms): from 12 s (16 k-points, 2 steps) to 25 s (3×3×3 k-mesh, 9 steps) on 16 vCPUs (Intel Xeon), summing to 57 s.", "r²SCAN single point with band energies, 2 runs (28 atoms, 16 k-points): 11 s (bands at 18 k-points) and 33 s (bands at 44 k-points) on 16 vCPUs (Intel Xeon).", "Together these used 32 vCPU-minutes."]}}